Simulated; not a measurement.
{"formula": "Rb2CuVS4", "space_group": "Fddd", "property": "relaxed structure and ground state", "method": {"name": "vdW-DF2", "program": "VASP 6.6.1", "in_general": "The crystal is relaxed with density functional theory in VASP, a plane-wave PAW code, using vdW-DF2, a nonlocal van der Waals functional, with spin. DFT starts from a learned potential's guess (PET-MAD or PET-OMat) where that lies near the starting structure, and from the starting structure too where the guess goes far. A few collinear magnetic orders are tried wherever a moment survives, and the relaxation keeps the starting symmetry unless such an order lowers it. All this is at 0 K, for perfectly ordered crystals, without zero-point energy, spin–orbit coupling or a Hubbard U. VASP gives the energies, forces and stresses, and our own optimiser moves the atoms and the cell, with the stress corrected for the finite cutoff."}, "structure": {"origin_choice": 2, "cell": {"a": 5.596, "b": 13.651, "c": 23.848}, "sites": [["Rb", "16g", 0.125, 0.125, 0.4468], ["Cu", "8a", 0.125, 0.125, 0.125], ["V", "8b", 0.125, 0.125, 0.625], ["S", "32h", 0.1007, 0.2803, 0.9285]], "relaxed_in": "vdW-DF2", "starting_structure": "a measured one from the Crystallography Open Database", "before_relaxation": {"space_group": "Fddd", "origin_choice": 2, "cell": {"a": 5.448, "b": 13.31, "c": 23.431}, "sites": [["Rb", "16g", 0.125, 0.125, 0.4469], ["Cu", "8a", 0.125, 0.125, 0.125], ["V", "8b", 0.125, 0.125, 0.625], ["S", "32h", 0.105, 0.2802, 0.9284]]}}, "values": {"volume_Å3_per_atom": 28.47, "density_g_per_cm3": 3.02, "formation_energy_eV_per_atom": -1.205, "band_gap_eV": 1.2, "least_direct_gap_eV": 1.4, "magnetic_order": "none"}, "measured": ["Measured at 293 K: a = 5.448 Å, b = 13.310 Å and c = 23.431 Å (Rumpf et al., European Journal of Solid State and Inorganic Chemistry 34, 1187, 1997; COD 4030899). The relaxed volume is 7.2% larger. In the measured cell, the relaxed fractional coordinates put every atom within 0.03 Å of its measured place."], "notes_on_the_results": {"notes": ["Relaxed Rb₂CuVS₄: space group Fddd, 16 atoms in the primitive cell, 28.47 Å³ per atom, 3.02 g/cm³", "Neighbours: Rb has 8 S at 3.43 to 3.67 Å. Cu has 4 S at 2.38 Å and 2 V at 2.80 Å [CuS₄ tetrahedron, angles 100 to 115°]. V has 4 S at 2.21 Å and 2 Cu at 2.80 Å [VS₄ tetrahedron]. S has 1 V at 2.21 Å, 1 Cu at 2.38 Å (V–S–Cu 75°) and 4 Rb at 3.43 to 3.67 Å.", "Formation energy: −1.205 eV per atom, from bcc Rb (space group Im-3m), fcc Cu (space group Fm-3m), bcc V (space group Im-3m) and orthorhombic S₈ (space group Fddd).", "Magnetism: no moments survive from a start with parallel spins.", "Band gap (vdW-DF2): 1.20 eV, indirect, from a point near k = (0.49, 0, 0) to Γ. The least direct gap is 1.40 eV, at a point near k = (0.46, 0, 0). Here k is in the reciprocal axes of the conventional cell."]}, "run_times": {"this_calculation": ["VASP, vdW-DF2 single point, 2 runs (16 atoms): 74 s (15 k-points, spin-polarised, light settings) and 2.3 min (48 k-points) on 32 vCPUs.", "The learned potential PET-OMat, finite-difference Hessian to precondition DFT's relaxation (16 atoms): 10 s on 4 vCPUs (AMD EPYC).", "VASP, vdW-DF2 relaxation (16 atoms, 15 k-points, 4 steps): 4.6 min on 32 vCPUs (Intel Xeon).", "VASP, vdW-DF2 single point with band energies (16 atoms, 20 k-points, bands at 79 k-points): 12 min on 32 vCPUs (AMD EPYC).", "Together these used 11 vCPU-hours."]}}